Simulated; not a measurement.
{"formula": "Cu2InAlTe4", "space_group": "I-4", "property": "surface energy and band edges", "of": {"face": "(1 1 0)", "terminations": ["Te, with CuAl at 0.15 Å beneath it as cut", "CuInTe2, with Te at 2.01 Å beneath it as cut"]}, "method": {"name": "r²SCAN+rVV10 on a slab, with HSE06 for the band edges that are marked so", "program": "dft", "known_error": "In our tests on ten faces, ionisation energies were on average 0.4 eV off in HSE06 and 0.8 in r²SCAN, and up to 1.1 and 1.7 too low (MgO), and seven faces' affinities 0.3 and 0.4 eV off on average, and up to 0.9 and 1.2; the surface energy is untested."}, "notes": ["The cut breaks 3.8 Cu–Te (2.56 to 2.58 Å), 1.9 Al–Te (2.64 Å) and 1.9 In–Te (2.80 Å) bonds per nm², for the two new faces together.", "The slab's two sides differ, so its energy and stress are their means, and any pair of numbers is in the order of the terminations.", "The slab is bare and stoichiometric. A learned potential (PET-OMat) chose its cut and starting positions, from which r²SCAN+rVV10 relaxed it, with its middle held. A reconstruction may have been missed.", "The remaining notes are on the crystal's structure and ground state.", "r²SCAN+rVV10 puts Cu's and Ag's filled d levels too high, so such a compound's gap is typically 0.6 to 1.1 eV too narrow, and can close.", "With spin–orbit coupling a gap in r²SCAN+rVV10 is usually too narrow, so it needn't be nearer the real one than the gap without."], "structure": {"cell": {"a": 6.106, "c": 12.182}, "sites": [["Cu", "2a", 0, 0, 0], ["Cu", "2c", 0, 0.5, 0.25], ["In", "2b", 0, 0, 0.5], ["Al", "2d", 0, 0.5, 0.75], ["Te", "8g", 0.2286, 0.2372, 0.1303]], "relaxed_in": "r²SCAN+rVV10", "starting_structure": "a calculated one, made by putting other elements into a structure from the Materials Project or the Crystallography Open Database and relaxing it with the learned potential PET-OMat", "slab": {"atoms": 40, "thickness_A": 21.6, "surface_cell": {"a": 7.47, "b": 7.47, "gamma": 109.3}}}, "values": {"mean_surface_energy_J_per_m2": 0.5, "ionisation_energy_eV": [4.94, 4.87], "electron_affinity_eV": [3.95, 3.89], "ionisation_energy_hse06_eV": [5.33, 5.26], "electron_affinity_hse06_eV": [3.78, 3.71], "mean_tensile_surface_stress_averaged_over_directions_N_per_m": 0.4, "outer_atoms_move_out_from_slab_middle_A": [{"Te": 0.04}, {"Te": {"least": 0.0, "greatest": 0.37}, "Cu": -0.63, "In": -0.65}]}, "ground_state": {"method": "r²SCAN+rVV10", "program": "dft", "energy_above_hull_meV_per_atom": 2, "magnetic_order": "none"}, "notes_on_the_results": {"notes": ["The values leave out spin–orbit coupling, which takes the crystal's gap from 0.99 to 0.81 eV, and can move both band edges."]}, "run_times": {"this_property": ["The learned potential PET-OMat, first guess at the structure, which DFT may not use (8 atoms): 9 s on 4 vCPUs (AMD EPYC).", "The learned potential PET-OMat, screening and relaxations of candidate slabs, 3 runs (at most 128 atoms): from 55 s (1 face) to 4.2 min (14 faces) on 16 vCPUs, summing to 6.4 min.", "r²SCAN+rVV10 single point, 22 runs: from 18 s (24 atoms, 9 k-points, cell with vacuum) to 3.0 min (64 atoms, 49 k-points, cell with vacuum) on 16 vCPUs (AMD EPYC), summing to 20 min.", "r²SCAN+rVV10 single point, 3 runs (8 atoms): from 18 s (128 k-points) to 21 s (150 k-points) on 4 vCPUs (AMD EPYC), summing to 58 s.", "r²SCAN+rVV10 relaxation in a fixed cell, 8 runs (cell with vacuum): from 35 s (24 atoms, 9 k-points, 5 steps) to 2.8 min (64 atoms, 9 k-points, 8 steps) on 16 vCPUs (AMD EPYC), summing to 10 min.", "r²SCAN+rVV10 single point with band energies, 4 runs (bands at 20 k-points, cell with vacuum): from 81 s (32 atoms, 20 k-points) to 4.7 min (64 atoms, 16 k-points) on 16 vCPUs (AMD EPYC), summing to 9.2 min.", "r²SCAN+rVV10 single point with band energies (8 atoms, 75 k-points, bands at 1 k-point): 7 s on 4 vCPUs (AMD EPYC).", "HSE06 single point with band energies (8 atoms, 75 k-points, bands at 2 k-points): 34 s on 16 vCPUs (AMD EPYC).", "HSE06 single point, 3 runs (24 atoms, 9 k-points, cell with vacuum): 9.8 to 11 min each on 16 vCPUs (AMD EPYC), summing to 32 min.", "HSE06 single point (48 atoms, 4 k-points, cell with vacuum): 33 min on 32 vCPUs (AMD EPYC).", "Together these used 39 vCPU-hours.", "These runs were for 5 cuts of its faces together."]}}